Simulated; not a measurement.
{"formula": "PdTe2", "space_group": "Pnma", "property": "relaxed structure and formation energy", "method": {"name": "r²SCAN+rVV10", "program": "dft"}, "notes": ["A learned potential took the relaxation's first steps, and DFT finished it. No distortion of lower symmetry was looked for, except any that an order of spins or orbitals brings, so the crystal may be unstable against one.", "The values with spin–orbit coupling rest on a further run, with no atom moved. All the others leave it out.", "The hull is built from a list of measured and predicted phases of these elements, in the same method. Most of those were relaxed by a learned potential and then loosely by DFT, which in a few left the potential's cell as it was.", "In our tests the cohesive energies of 22 transition metals missed by 0.4 eV per atom on average, and a compound carries its elements' errors in proportion.", "The states at the Fermi level are averaged over about 0.1 eV.", "A label such as Te1 counts that element's sites, in the structure's order.", "The formation energy is relative to fcc Pd (ferromagnetic in r²SCAN+rVV10, unlike the real metal; the moments lower that metal by about 10 meV per Pd atom) and trigonal Te."], "structure": {"cell": {"a": 14.05, "b": 4.065, "c": 5.226}, "sites": [["Pd", "4c", 0.1285, 0.25, 0.0092], ["Te", "4c", 0.3072, 0.25, 0.7951], ["Te", "4c", 0.4511, 0.25, 0.2403]], "relaxed_in": "r²SCAN+rVV10", "before_relaxation": {"source": "a calculated one from the Alexandria database", "space_group": "Pnma", "cell": {"a": 14.149, "b": 4.124, "c": 5.263}, "sites": [["Pd", "4c", 0.1289, 0.25, 0.0079], ["Te", "4c", 0.3073, 0.25, 0.7925], ["Te", "4c", 0.4512, 0.25, 0.2411]]}}, "values": {"formation_energy_eV_per_atom": -0.328, "energy_above_hull_meV_per_atom": 21, "cohesive_energy_eV_per_atom": 3.48, "band_gap_eV": 0.0, "states_at_fermi_level_per_eV_per_atom": 0.42, "unenhanced_sommerfeld_coefficient_mJ_per_K2_per_mol_of_atoms": 0.98, "density_g_per_cm3": 8.05, "volume_Å3_per_atom": 24.87, "magnetic_order": "none", "formation_energy_with_spin_orbit_eV_per_atom": -0.322, "band_gap_with_spin_orbit_eV": 0.0, "states_at_fermi_level_with_spin_orbit_per_eV_per_atom": 0.41, "dimensions_of_bonding": 3, "is_polar": false, "nearest_neighbours_Å": {"Pd–Te": 2.68}, "neighbours": {"Pd": "6 Te at 2.68 to 2.82 Å [PdTe₆ octahedron, angles 82 to 100°]", "Te1": "3 Pd (2 at 2.68 and 1 at 2.75 Å) and 1 Te at 3.08 Å", "Te2": "3 Pd (2 at 2.71 and 1 at 2.82 Å) and 1 Te at 3.08 Å"}, "lowest_mixture_of_other_formulas": [{"formula": "Pd3Te8", "space_group": "R-3", "share_of_atoms": 0.524, "formation_energy_eV_per_atom": -0.253, "structure_is_from": "Alexandria"}, {"formula": "Pd2Te3", "space_group": "P-3m1", "share_of_atoms": 0.476, "formation_energy_eV_per_atom": -0.347, "structure_is_from": "OQMD"}], "energy_above_that_mixture_meV_per_atom": -30}, "measured": ["Measured on Te2Pd (P-3m1): Sommerfeld coefficient 2 mJ/(K² mol of atoms) (from 0.4 to 3 K, from the normal state's heat capacity, on a single crystal).", "Measured on PdTe2 (C6, P-3m1): band gap 0 eV (a metal, no gap).", "Measured on PdTe2 (CdI2 type, P-3m1): density 8.29 g/cm³ (polycrystal).", "Measured on PdTe2 (P-3m1): formation enthalpy -75.75 kJ/mol, or -0.2617 eV/atom (298.15 K, solution calorimetry).", "Measured on PdTe2 (P-3m1): formation enthalpy -75.75 kJ/mol (298.15 K, solution calorimetry).", "Measured on Te2Pd (P-3m1): volume 23.90 Å³/atom (113 K, diffraction)."], "notes_on_the_results": {"notes": ["Through its 6 Te, Pd shares edges with 4 Pd, and corners with 4 Pd (Pd–Te–Pd 122°).", "The crystal lies 21 meV per atom above another structure of this formula, a measured one (COD 2004955) in space group P-3m1. That structure has a formation energy of −0.349 eV per atom and 24.4 Å³ per atom, and is listed with 3 atoms in its primitive cell. On its own mesh of k-points, that structure's gap is zero in r²SCAN+rVV10.", "No lower state came from starting with parallel or opposed spins."], "on_the_method": {"known_error": "On compounds with a large volume per atom in our tests, it missed measured formation enthalpies by 0.06 eV per atom and volumes by 1.7% on average. Its competing phases and elements may have used any of our builds. Put on one zero, their energies agreed within 0.13 meV per atom in nine of ten, but about one magnetic run in fifty ended in another state."}}, "run_times": {"relaxation_and_ground_state": ["The learned potential PET-MAD, first guess at the structure, which DFT may not use (12 atoms): 11 s on 4 vCPUs (AMD EPYC).", "r²SCAN+rVV10 single point, 3 runs (12 atoms): from 15 s (112 k-points, light settings) to 19 s (128 k-points, light settings) on 4 vCPUs (AMD EPYC), summing to 52 s.", "r²SCAN+rVV10 single point, 9 runs: from 10 s (12 atoms, 288 k-points) to 21 s (24 atoms, 64 k-points, spin-polarised, light settings) on 16 vCPUs (AMD EPYC), summing to 2.1 min.", "r²SCAN+rVV10 relaxation, 2 runs (12 atoms, 7 steps): 18 s (140 k-points) and 28 s (288 k-points) on 16 vCPUs (AMD EPYC).", "r²SCAN+rVV10 single point with band energies (12 atoms, 140 k-points, bands at 154 k-points): 15 s on 16 vCPUs (AMD EPYC).", "r²SCAN+rVV10 single point with density of states (12 atoms, 72 k-points, 576-point k-mesh for the density of states): 15 s on 16 vCPUs (AMD EPYC).", "r²SCAN+rVV10+SOC single point with density of states (12 atoms, 72 k-points, 576-point k-mesh for the density of states): 42 s on 16 vCPUs (AMD EPYC).", "Together these used 69 vCPU-minutes."]}}